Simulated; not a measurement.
{"formula": "C12H17ClN4O", "space_group": "P-1", "property": "band gap under pressure", "method": {"name": "r²SCAN+rVV10, from cells of slightly less and more volume with the shape and atoms relaxed, at 0 K", "program": "dft", "known_error": "In our tests of r²SCAN on nine mostly stiff crystals without moments, the gap's dE/d ln V was on average 1.0 eV from the measured one and its dE/dP 7 meV per GPa, though a soft crystal's error per GPa can be many times that."}, "notes": ["Its molecules, chains or layers are only weakly bound to one another, so the modulus, and any slope per GPa, is rough.", "The remaining notes are on the crystal's structure and ground state.", "In a crystal of molecules, the gap in r²SCAN+rVV10 was typically 35 to 45% narrower than by G₀W₀ in our tests."], "caution": "Some of these results are doubtful; see the notes after them.", "structure": {"cell": {"a": 8.337, "b": 8.534, "c": 8.738, "alpha": 83.89, "beta": 84.55, "gamma": 91.01}, "sites": [["C", "2i", 0.0279, 0.2511, 0.0953], ["C", "2i", 0.085, 0.6321, 0.2927], ["C", "2i", 0.0809, 0.8111, 0.2872], ["C", "2i", 0.0962, 0.9838, 0.8057], ["C", "2i", 0.1487, 0.8669, 0.4295], ["C", "2i", 0.2156, 0.212, 0.6363], ["C", "2i", 0.2587, 0.5793, 0.2993], ["C", "2i", 0.2427, 0.7506, 0.855], ["C", "2i", 0.2513, 0.9164, 0.829], ["C", "2i", 0.3215, 0.8135, 0.4375], ["C", "2i", 0.3324, 0.6353, 0.4379], ["C", "2i", 0.3942, 1.0005, 0.8571], ["H", "2i", 0.0112, 0.5769, 0.3953], ["H", "2i", 0.0342, 0.5926, 0.1925], ["H", "2i", 0.0733, 0.8179, 0.5342], ["H", "2i", 0.157, 0.8628, 0.1849], ["H", "2i", 0.1474, 0.4447, 0.9819], ["H", "2i", 0.1436, 0.9952, 0.4226], ["H", "2i", 0.1723, 0.2639, 0.5288], ["H", "2i", 0.2558, 0.269, -0.0067], ["H", "2i", 0.2619, 0.4509, 0.3026], ["H", "2i", 0.269, 0.5772, 0.5455], ["H", "2i", 0.2673, 0.305, 0.6947], ["H", "2i", 0.3102, 0.1307, 0.6076], ["H", "2i", 0.3313, 0.6276, 0.1929], ["H", "2i", 0.3708, 0.8522, 0.5393], ["H", "2i", 0.3952, 0.8699, 0.3358], ["H", "2i", 0.4583, 0.6014, 0.4368], ["H", "2i", 0.5029, 0.9293, 0.8595], ["O", "2i", 0.4017, 0.1388, 0.8858], ["N", "2i", 0.0399, 0.0997, 0.1463], ["N", "2i", 0.0819, 0.1281, 0.7307], ["N", "2i", 0.1106, 0.6648, 0.8888], ["N", "2i", 0.1594, 0.3317, 0.0296], ["Cl", "2i", 0.4193, 0.6434, 0.8457]], "relaxed_in": "r²SCAN+rVV10", "starting_structure": "a measured one from the Crystallography Open Database"}, "values": {"gap_slope_with_pressure_meV_per_GPa": -111, "gap_slope_with_log_volume_eV": 1.24, "least_direct_gap_slope_with_log_volume_eV": 1.05, "hydrostatic_bulk_modulus_GPa": 11.2}, "ground_state": {"method": "r²SCAN+rVV10", "program": "dft", "energy_above_hull_meV_per_atom": 189, "band_gap_eV": 3.16, "magnetic_order": "none"}, "notes_on_the_results": {"notes": ["With 2% less and more volume (steps of 0.02 in ln V), and the shape and atoms relaxed, the pressure changes by +0.25 and −0.20 GPa, which is a bulk modulus of 11.2 GPa. Each 1% of volume changes a by 0.61%, b by 0.31% and c by 0.15%, and the angles too.", "The r²SCAN+rVV10 gap changes by −24 meV when squeezed and by +26 meV when stretched, so dE/d ln V is 1.24 eV and dE/dP is −110.8 meV per GPa.", "The least direct gap changes by −20 meV when squeezed and by +22 meV when stretched, so its dE/d ln V is 1.05 eV and its dE/dP is −93.4 meV per GPa.", "Its elastic constants didn't settle whether the structure is mechanically stable, and these results are for it with its symmetry kept."]}, "run_times": {"this_property": ["r²SCAN+rVV10 relaxation in a fixed cell, 11 runs (70 atoms, 80 k-points): from 33 s (1 step) to 4.2 min (10 steps) on 16 vCPUs (Intel Xeon), summing to 30 min.", "r²SCAN+rVV10 single point with band energies, 3 runs (70 atoms, 16 k-points, bands at 56 k-points): 29 to 47 s each on 16 vCPUs (Intel Xeon), summing to 1.9 min.", "Together these used 8.5 vCPU-hours."]}}